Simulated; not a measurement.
{"formula": "Li4NpS5", "space_group": "I4/m", "property": "refractive index and optical absorption", "method": {"name": "r²SCAN by independent particles, moved to HSE06's gap, without excitons, local fields, phonons or spin–orbit coupling", "program": "dft", "known_error": "We have no test on magnets, and in our tests on 54 other crystals with direct gaps over 1.2 eV, it missed the refractive index measured below the gap by 3% on average."}, "notes": ["In a magnet one shift for all transitions is crude, and those within an ion's own shell, which colour many such crystals, are missing. With Np, spin–orbit coupling could lower the edge by anything from almost nothing to about 1.2 eV, and no value from this spectrum is corrected for that. If p, d or f levels of Np form a band edge, spin–orbit coupling mixes them, which can brighten a weak or forbidden transition, though not one that parity forbids. r²SCAN misplaces the f levels of Np, so the transitions from or to them are unreliable.", "Spin–orbit coupling, which is left out, splits a partly filled f shell, and may change the gap and this spectrum markedly.", "The onsets share the error of HSE06's gap. We have no test on such magnets, and in our tests on four magnetic dioxides of actinides HSE06 missed the measured gap by 0.3 eV on average.", "The remaining notes are on the crystal's structure and ground state.", "A partly filled 5f shell has several states in r²SCAN, and a calculation can end in one that is up to 0.1 eV per atom above the lowest, with another gap and another ranking of the magnetic orders.", "The ground state's moments on neptunium are the spins alone, without the orbital moments that spin–orbit coupling brings. The real moments on neptunium, and their order, may be quite different, or they may vanish.", "r²SCAN puts the filled 5f levels of neptunium too high and the empty ones too low, so the real gap may be much wider than r²SCAN's.", "With spin–orbit coupling a gap in r²SCAN is usually too narrow, so it needn't be nearer the real one than the gap without.", "r²SCAN can choose the wrong magnetic order, or give one to a crystal that really has none."], "caution": "Some of these results are doubtful; see the notes after them.", "structure": {"cell": {"a": 8.29, "c": 5.277}, "sites": [["Li", "8h", 0.2017, 0.3866, 0], ["Np", "2a", 0, 0, 0], ["S", "2b", 0, 0, 0.5], ["S", "8h", 0.0877, 0.7121, 0]], "relaxed_in": "r²SCAN", "starting_structure": "a calculated one from the Alexandria database"}, "values": {"refractive_index_at_long_wavelengths": 2.85, "electronic_permittivity": 8.15, "refractive_index_at_589_nm": 3.02, "refractive_index_at_589_nm_by_polarisation": {"across c": 3.51, "along c": 2.05}, "birefringence_at_long_wavelengths": 0.105, "birefringence_at_589_nm": 1.498, "abbe_number": null, "onset_of_direct_absorption_at_1_per_μm_eV": 1.64, "onset_above_band_gap_eV": 0.05, "onset_of_direct_absorption_at_10_per_μm_eV": 1.7, "direct_absorption_at_589_nm_per_μm": 14, "efficiency_of_an_ideal_solar_cell_0.5_μm_thick_by_direct_absorption_percent": 29.3}, "ground_state": {"method": "r²SCAN", "program": "dft", "energy_above_hull_meV_per_atom": 70, "magnetic_order": "antiferromagnetic", "kind_of_order_is_decided_in_this_method": false}, "notes_on_the_results": {"notes": ["Every transition is moved up by 0.55 eV, which makes the least direct gap 1.61 eV, as in HSE06. That is also its band gap, to within 0.02 eV.", "The transition across r²SCAN's least direct gap is weak: its Kane energy 2|p|²/m is 0.02 eV, as a mean over polarisations (0.04 across c and 0.00 along c). The first transition at that point whose mean Kane energy is 1 eV or more lies 2.53 eV higher. But absorption is strong just above that gap, so the transition across the least direct gap doesn't describe the edge.", "The polarisations' onsets lie close together: their spread, from where one reaches 1 per μm to where all do, is 0.02 eV.", "Up to 9 eV, the mean ε₂, smoothed by 0.1 eV, has peaks of 7.7 at 1.9 eV, 7.5 at 2.4 eV, 6.5 at 3.4 eV and 4.3 at 6.5 eV.", "Light of 589 nm lies above the direct gap, so the index there is the real part of a complex one, which we haven't tested and which can change fast with the wavelength. The mean index doesn't rise from 656 nm to 486, where it is 3.36 and 2.63, so it has no Abbe number.", "The mean indices, the absorption, its onsets and the efficiency are from n and k averaged over the three principal polarisations, whose permittivities are the eigenvalues of the complex tensor. The electronic permittivity is the mean of those eigenvalues in the static limit, and so needn't be the mean index squared. At 589 nm the three polarisations have indices of 2.04, 3.49 and 3.54, and coefficients 4πk/λ of 24, 8.3 and 11 per μm. The calculated state has less symmetry than the space group, so the principal polarisations aren't those that the space group singles out, and this spectrum is that of one domain. A figure across c is from ε averaged over that plane. Where the polarisations differ much, a real film or powder can be far from their mean, depending on its grains' size and orientation.", "Sunlight (AM1.5G) offers 25.8 mA/cm² above the band gap of 1.59 eV, of which a film 500 nm thick on a mirror, with no reflection at its front, absorbs 24.6. With only the radiative loss of a perfect absorber with that gap, a film's efficiency would be 29.3%.", "The order of its spins splits polarisations that the given structure makes alike, so the spread of the onsets is unsure, and the birefringence may owe something to that order.", "The remaining notes are on the crystal's structure and ground state.", "The magnetic order is undecided, since the states that were compared may fill their orbitals differently."]}, "run_times": {"this_property": ["HSE06 single point with band energies (20 atoms, 24 k-points, bands at 9 k-points, spin-polarised): 16 min on 16 vCPUs (Intel Xeon).", "PBEsol+U single point, 6 runs (20 atoms, 12 k-points, spin-polarised): 20 to 36 s each on 4 vCPUs (Intel Xeon), summing to 2.9 min.", "PBEsol+U search for the lowest filling of the orbitals (20 atoms, 12 k-points, spin-polarised, light settings): 38 s on 4 vCPUs (Intel Xeon).", "HSE06 single point (20 atoms, 24 k-points, spin-polarised): 7.4 min on 16 vCPUs (Intel Xeon).", "r²SCAN single point with independent-particle optics, 2 runs (20 atoms, 120 k-points, spin-polarised): 45 s (1 k-point for the optics, 52 empty bands) and 57 min (96 empty bands, k·p interpolation between the k-points) on 16 vCPUs (Intel Xeon).", "Together these used 22 vCPU-hours."]}}